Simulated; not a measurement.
{"formula": "C8H16Cl2O4Pu", "space_group": "P-1", "property": "magnetic ordering temperature, exchange couplings and magnons", "method": {"name": "r²SCAN+rVV10 fit to collinear orders' energies, with a classical Monte Carlo", "program": "The DFT code and UppASD 6.0.2", "known_error": "Our tests had too few crystals with such spins to give its error."}, "notes": ["These values belong to the calculated collinear order, which may well not be the real one, and another order would have others.", "The couplings are from the energies of collinear orders, with the relaxed crystal held. 18 runs were made, in cells of up to 124 atoms. The k-meshes have 8 to 18 points.", "The Curie–Weiss temperature is much rougher than an ordering temperature, and can have the wrong sign where couplings compete.", "With the same couplings, quantum spins S would have mean-field and Curie–Weiss temperatures (S + 1)/S times as large as these classical ones.", "The remaining notes are on the crystal's structure and ground state.", "A partly filled 5f shell has several states in r²SCAN, and a calculation can end in one that is up to 0.1 eV per atom above the lowest, with another gap and another ranking of the magnetic orders.", "r²SCAN puts the filled 5f levels of plutonium too high and the empty ones too low, so the real gap may be much wider than r²SCAN's.", "r²SCAN+rVV10 can choose the wrong magnetic order, or give one to a crystal that really has none."], "caution": "Some of these results are doubtful; see the notes after them.", "values": {"curie_temperature_K": null}, "structure": {"cell": {"a": 6.943, "b": 9.521, "c": 10.142, "alpha": 77.58, "beta": 79.01, "gamma": 80.23}, "sites": [["Pu", "2i", 0.1128, 0.3634, 0.1929], ["H", "2i", 0.0484, 0.1511, 0.6621], ["H", "2i", 0.0442, 0.1782, 0.8307], ["H", "2i", 0.098, 0.0446, 0.0684], ["H", "2i", 0.0693, 0.6109, 0.4185], ["H", "2i", 0.2159, 0.9878, 0.2165], ["H", "2i", 0.259, 0.4765, 0.4802], ["H", "2i", 0.2514, 0.8902, 0.6022], ["H", "2i", 0.2736, 0.7953, 0.3948], ["H", "2i", 0.3127, 0.9721, 0.8643], ["H", "2i", 0.3244, 0.7724, 0.7526], ["H", "2i", 0.3439, 0.3105, 0.7345], ["H", "2i", 0.3864, 0.0577, 0.6923], ["H", "2i", 0.4297, 0.5487, 0.7253], ["H", "2i", 0.4403, 0.6637, 0.4798], ["H", "2i", 0.4586, 0.7753, 0.1768], ["H", "2i", 0.4919, 0.4581, 0.8882], ["C", "2i", 0.0735, 0.0154, 0.1802], ["C", "2i", 0.0671, 0.0969, 0.7661], ["C", "2i", 0.2273, 0.5725, 0.4022], ["C", "2i", 0.2348, 0.8726, 0.7136], ["C", "2i", 0.27, 1.0039, 0.7625], ["C", "2i", 0.3603, 0.6886, 0.3931], ["C", "2i", 0.4805, 0.5434, 0.2207], ["C", "2i", 0.4968, 0.3147, 0.7433], ["O", "2i", 0.0271, 0.8562, 0.7675], ["O", "2i", 0.0943, 0.5675, 0.7025], ["O", "2i", 0.2746, 0.5282, 0.2706], ["O", "2i", 0.3194, 0.2927, 0.0891], ["Cl", "2i", 0.1199, 0.6297, 0.0072], ["Cl", "2i", 0.2634, 0.2037, 0.4089]], "relaxed_in": "r²SCAN+rVV10", "starting_structure": "a measured one from the Crystallography Open Database"}, "ground_state": {"method": "r²SCAN+rVV10", "program": "dft", "energy_above_hull_meV_per_atom": 180, "magnetic_order": "ferromagnetic", "kind_of_order_is_decided_in_this_method": false}, "notes_on_the_results": {"notes": ["Because of the f moments of Pu, none of the figures below is given as a value.", "They are fitted to E = −Σ J e·e over pairs of unit vectors, so a positive J favours parallel spins. There are 7 couplings, out to 9.1 Å, which take in those of longer bonds. Of the couplings, 5 are too small to tell from none, and taken as none. The fit misses the energies by 0.00 meV per spin, where those energies span 0.02 meV per spin. The spins are Pu 2.0 μB, by the orders' net moments. Spin–orbit coupling is left out, and the functional describes the f moments of Pu badly, so what follows may be far from the truth.", "The chief couplings in meV, each with the first atom's number of such neighbours: Pu–Pu −0.02 (1 at 4.59 Å), 0.00 (2 at 6.94 Å).", "All of one atom's couplings add up to: Pu −0.01 meV.", "Cooled in UppASD, the model ends in a spiral or canted state, 0.02 meV per spin below this order. In that state the Pu–Pu pairs at 4.59 Å that are parallel in this order have a mean cosine of −1.00.", "In a classical Monte Carlo (UppASD) it is disordered even at a twenty-fifth of the 0.09 K of mean field, so no ordering temperature or magnons are given. Its couplings of over a twentieth of the strongest join the spins only into chains. The Curie–Weiss temperature is −0.04 K for these classical spins.", "The remaining notes are on the crystal's structure and ground state.", "Its volume ends 5% smaller than in the measured structure from which it began. The calculation leaves out thermal and zero-point expansion.", "The ground state's moments on plutonium are the spins alone, without the orbital moments that spin–orbit coupling brings. The real moments on plutonium, and their order, may be quite different, or they may vanish.", "The magnetic order is undecided, since the lowest states are too close to rank with confidence."]}, "run_times": {"this_property": ["r²SCAN+rVV10 single point, 18 runs (spin-polarised): from 1.8 min to 11 min (both of those: 124 atoms, 12 k-points) on 16 vCPUs, summing to 69 min.", "UppASD, classical Heisenberg Monte Carlo temperature scan with the model's ground state (2 spins and 3 couplings per cell, supercells of some thousands of spins): 13 s on 16 vCPUs (Intel Xeon).", "Together these used 18 vCPU-hours."]}}